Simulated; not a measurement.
{"material": "amorphous Y₃₉Hf₃₈La₂₃ oxynitride with 45% N", "family": "amorphous high-κ oxides", "design": {"base": "La", "second": "Hf", "second_percent": 38, "third": "Y", "third_percent": 39, "fourth": null, "fourth_percent": 0, "nitrogen": 45}, "nominal_atomic_percent": {"Hf": 15.97, "La": 9.67, "N": 26.09, "O": 31.89, "Y": 16.39}, "method": "One cell of this glass, which learned potentials quenched from the melt and DFT then relaxed. One cell's values scatter about the glass's. Springs kept the hot anions from pairing. So fast a quench leaves more disorder than a real glass has, and the composition may really crystallise or unmix. VASP then calculated the cells in r²SCAN+rVV10 at one k-point, without spin. A cell counts as relaxed if no force is over 0.15 eV/Å. A learned potential proposes how the ions follow a strain or a field, and directions in which it slides are pinned. That can leave one cell's modulus a fifth too high. The moduli are Voigt's averages, an upper bound. Neighbours are counted within 1.32 times the cation's usual distance to its three nearest anions, and their means are over the cations. The mean bond length averages each kind of bond's median. The formation energy is from the elements' crystals and molecules, whose runs had their own cutoff and k-meshes, with no correction. The electrons' responses are plain r²SCAN's. The spectrum is of independent electrons on a finer mesh, with the empty bands raised by HSE06's shift. Tauc's line is fitted where α is 30,000 to 200,000 per cm, and no gap is given where it ends well below the cells' lowest transitions. The index is at 633 nm, from ε∞ in a finite field, with that spectrum's dispersion.", "check_against_measurements": {"summary": "Against measurements on dense films and bulk glasses of oxides and oxynitrides, this method's mean error, and its root-mean-square error in a change, were: density 1% low and 5% (45 cases); Young's modulus 18% low and 21% (29 cases); index 1% high and 3% (34 cases); dielectric constant κ 3% low and 37% (76 cases); Tauc gap 13% low and 23% (31 cases, and 1 with no value). Over amorphous materials of all sorts, they were 1% high and 2% for 50 bond lengths, and 1% high and 13% for 53 coordination numbers. No formation energy or thermal conductivity was compared.", "properties": {"density": {"bar": "met", "least_change_taken_as_resolved": "12%"}, "Young's modulus": {"bar": "missed, with an error in a change of 21% (23% among films), against a bar of 11% and 64% for predicting no change", "least_change_taken_as_resolved": "26%"}, "refractive index": {"bar": "missed, with an error in a change of 4.1% among films, against a bar of 3.5% and 19% for predicting no change", "least_change_taken_as_resolved": "7%"}, "dielectric constant κ": {"bar": "missed, with an error in a change of 37% (45% among films), against a bar of 15% and 90% for predicting no change", "least_change_taken_as_resolved": "57%"}, "Tauc gap": {"bar": "missed, with an error in a change of 23%, against a bar of 9% and 39% for predicting no change", "least_change_taken_as_resolved": "26%"}, "mean bond length": {"bar": "missed, with an error in a change of 2.7% among films, against a bar of 2% and 22% for predicting no change", "least_change_taken_as_resolved": "4%"}, "mean coordination number": {"bar": "missed, with an error in a change of 13% (15% among films), against a bar of 10% and 69% for predicting no change", "least_change_taken_as_resolved": "17%"}}}, "atoms_in_the_cell": {"Hf": 16, "La": 10, "N": 27, "O": 32, "Y": 17}, "density_g_per_cm3": 6.826, "youngs_modulus_gpa": 95.203, "mean_coordination": 5.512, "mean_bond_length_angstrom": 2.285, "formation_energy_ev_per_atom": -2.732, "static_dielectric_constant": 22.338, "refractive_index": 2.324, "tauc_gap_ev": 3.028, "bulk_modulus_gpa": 98.484, "shear_modulus_gpa": 35.553, "electronic_dielectric_constant": 5.06, "hse06_gap_between_levels_at_gamma_ev": 2.755, "failures": [], "structure_from_the_learned_potential": {"cubic_cell_side_angstrom": 11.755, "positions_angstrom": {"Hf": [[2.16, 3.894, 4.388], [6.123, 5.645, 9.087], [3.075, 10.766, 9.281], [10.183, 3.207, 3.736], [2.332, 11.14, 3.161], [11.537, 8.131, 8.416], [10.349, 2.286, 0.248], [8.992, 8.589, 5.172], [8.84, 6.61, 7.783], [5.075, 10.981, 6.004], [2.178, 10.081, 6.266], [2.461, 1.405, 6.241], [6.054, 11.17, 8.975], [8.599, 0.94, 9.797], [5.969, 8.126, 7.008], [10.651, 11.487, 1.939]], "La": [[2.633, 4.35, 9.413], [7.592, 11.462, 0.835], [8.846, 3.01, 7.399], [7.281, 8.284, 10.889], [6.574, 8.093, 2.628], [0.198, 1.677, 8.871], [5.277, 2.531, 7.095], [4.661, 2.083, 3.066], [10.586, 4.972, 10.333], [11.037, 0.341, 5.624]], "N": [[7.741, 1.798, 11.505], [3.701, 2.783, 5.174], [3.306, 0.485, 1.785], [9.393, 2.147, 5.232], [7.162, 7.505, 5.406], [4.135, 11.631, 7.651], [10.003, 8.104, 6.831], [0.489, 2.983, 0.097], [2.589, 6.08, 11.458], [0.315, 11.216, 3.416], [6.828, 1.375, 8.748], [9.995, 1.747, 2.298], [7.18, 7.473, 8.512], [3.214, 11.431, 4.966], [10.117, 7.499, 3.851], [6.552, 10.104, 7.208], [1.366, 8.557, 5.174], [4.504, 6.606, 8.062], [9.8, 0.782, 7.984], [7.836, 10.714, 9.954], [9.136, 10.591, 5.437], [5.613, 6.437, 10.849], [2.879, 3.91, 2.501], [8.666, 4.472, 3.231], [6.118, 9.559, 0.952], [10.376, 0.213, 11.63], [1.162, 11.663, 7.017]], "O": [[0.061, 4.548, 3.702], [1.22, 7.071, 2.537], [4.535, 0.198, 10.558], [10.927, 10.0, 8.792], [4.199, 8.874, 5.963], [6.084, 0.767, 5.288], [9.955, 2.634, 9.941], [2.345, 5.798, 5.1], [0.423, 3.989, 8.966], [5.643, 3.459, 1.098], [6.882, 3.92, 6.381], [1.62, 0.153, 10.227], [8.046, 7.272, 1.15], [5.21, 3.831, 9.096], [2.895, 9.387, 2.359], [2.611, 2.434, 7.957], [9.531, 5.283, 6.256], [11.346, 6.195, 0.546], [11.622, 9.621, 1.133], [9.452, 4.183, 0.561], [8.953, 10.732, 2.58], [2.624, 9.47, 11.035], [6.89, 1.27, 2.555], [8.212, 4.944, 8.868], [0.965, 2.31, 5.226], [0.409, 8.201, 10.263], [0.739, 6.606, 7.431], [4.778, 6.726, 2.542], [10.054, 7.016, 9.282], [4.827, 9.544, 9.614], [3.535, 3.114, 11.104], [2.272, 9.113, 8.147]], "Y": [[2.721, 7.135, 6.811], [0.047, 8.864, 3.296], [4.127, 10.406, 0.588], [11.45, 6.333, 5.39], [1.076, 4.744, 1.423], [9.662, 6.117, 1.943], [8.06, 0.538, 4.285], [1.254, 7.772, 0.407], [4.375, 5.224, 0.869], [11.753, 10.374, 10.773], [2.973, 7.463, 3.598], [2.274, 1.646, 0.142], [7.701, 3.147, 1.564], [9.0, 10.368, 7.766], [7.692, 5.278, 4.999], [3.802, 7.608, 10.092], [5.624, 2.315, 10.691]]}}, "structure_relaxed_by_dft": {"cubic_cell_side_angstrom": 11.737, "positions_angstrom": {"Hf": [[2.077, 3.751, 4.38], [6.091, 5.647, 9.06], [2.858, 11.002, 9.077], [10.175, 3.171, 3.754], [2.367, 11.037, 3.115], [11.54, 8.1, 8.374], [10.265, 2.348, 0.239], [8.96, 8.577, 5.17], [8.849, 6.568, 7.819], [5.143, 10.971, 5.947], [2.294, 9.943, 6.215], [2.554, 1.354, 6.321], [5.996, 11.122, 8.967], [8.55, 0.962, 9.765], [5.961, 8.099, 6.951], [10.692, 11.526, 1.93]], "La": [[2.623, 4.344, 9.424], [7.612, 11.407, 0.873], [8.9, 3.017, 7.377], [7.124, 8.331, 10.854], [6.426, 8.087, 2.621], [0.195, 1.739, 8.976], [5.323, 2.549, 7.134], [4.683, 1.958, 3.129], [10.596, 5.006, 10.349], [11.113, 0.275, 5.775]], "N": [[7.743, 1.771, 11.526], [3.681, 2.725, 5.197], [3.346, 0.433, 1.77], [9.491, 2.049, 5.253], [7.117, 7.535, 5.323], [4.255, 11.698, 7.575], [10.001, 8.054, 6.806], [0.378, 3.184, 0.057], [2.527, 6.089, 11.512], [0.36, 11.226, 3.419], [6.803, 1.386, 8.752], [9.958, 1.773, 2.278], [7.168, 7.435, 8.455], [3.238, 11.364, 4.934], [10.051, 7.467, 3.846], [6.549, 10.056, 7.182], [1.353, 8.523, 5.127], [4.5, 6.581, 7.993], [9.824, 0.758, 7.992], [7.835, 10.705, 9.929], [9.203, 10.577, 5.447], [5.497, 6.459, 10.776], [2.613, 3.526, 2.447], [8.645, 4.413, 3.263], [6.043, 9.61, 0.981], [10.491, 0.287, 11.608], [1.449, 11.516, 7.345]], "O": [[0.037, 4.507, 3.827], [1.133, 7.035, 2.547], [4.521, 0.215, 10.398], [10.977, 9.978, 8.752], [4.21, 8.848, 5.87], [6.137, 0.782, 5.243], [9.885, 2.678, 9.906], [2.382, 5.703, 4.977], [0.41, 4.024, 8.894], [5.58, 3.42, 1.152], [6.907, 3.964, 6.395], [1.614, 0.343, 10.296], [7.898, 7.267, 1.172], [5.19, 3.832, 9.135], [2.822, 9.291, 2.232], [2.708, 2.412, 8.022], [9.529, 5.259, 6.259], [11.244, 6.274, 0.567], [11.597, 9.63, 1.115], [9.328, 4.233, 0.537], [9.037, 10.685, 2.584], [2.515, 9.63, 10.833], [6.9, 1.21, 2.56], [8.202, 4.934, 8.881], [0.971, 2.208, 5.386], [0.5, 8.139, 10.196], [0.783, 6.582, 7.383], [4.695, 6.611, 2.501], [10.048, 7.053, 9.293], [5.014, 9.441, 9.767], [3.507, 3.143, 11.14], [2.482, 9.025, 8.093]], "Y": [[2.755, 7.0, 6.697], [11.707, 8.862, 3.273], [4.09, 10.46, 0.393], [11.417, 6.311, 5.37], [1.055, 4.873, 1.442], [9.537, 6.113, 1.911], [8.137, 0.507, 4.282], [1.235, 7.823, 0.418], [4.412, 5.255, 0.72], [0.067, 10.392, 10.74], [2.936, 7.421, 3.529], [2.18, 1.906, 0.465], [7.641, 3.121, 1.588], [9.002, 10.329, 7.798], [7.704, 5.314, 4.992], [3.671, 7.735, 9.912], [5.569, 2.283, 10.697]]}}, "run_times": ["melt and quench on the learned potential PET-MAD-S 1.6 (with VASP's single points, to correct its pressure), 6 runs (100 to 102 atoms): 7,806 to 11,979 s each on 4 vCPUs (AMD EPYC).", "r²SCAN+rVV10 relaxation in VASP, 6 runs (100 to 102 atoms): 567 to 3,722 s each on 16 vCPUs (AMD EPYC, Intel Xeon).", "r²SCAN response to a field in VASP, 4 runs (100 to 102 atoms): 2,388 to 12,914 s each on 16 vCPUs (AMD EPYC, Intel Xeon).", "r²SCAN+rVV10 force constants in VASP, 4 runs (100 to 102 atoms): 913 to 1,602 s each on 16 vCPUs (AMD EPYC, Intel Xeon).", "r²SCAN+rVV10 elastic constants in VASP, 6 runs (100 to 102 atoms): 1,638 to 4,686 s each on 16 vCPUs (AMD EPYC, Intel Xeon).", "HSE06 levels in VASP, 4 runs (100 to 102 atoms): 408 to 698 s each on 16 vCPUs (AMD EPYC, Intel Xeon).", "r²SCAN optical spectrum in VASP, 4 runs (100 to 102 atoms): 1,087 to 2,313 s each on 16 vCPUs (AMD EPYC, Intel Xeon)."]}